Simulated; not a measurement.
{"formula": "Ba3Ga2Al2", "space_group": "Immm", "property": "magnetic moments under pressure", "method": {"name": "r²SCAN, from cells of slightly less and more volume with the shape and atoms relaxed, at 0 K", "program": "dft", "known_error": "In our tests of r²SCAN on three strongly magnetic metals, the net moment's fall with pressure was within 12% of the measured one in two of them, but three times too small in YFe₂, and in 29 crystals whose d ln m/d ln V was 1 or more, another meta-GGA found no magnetic order in half, and typically differed by a factor of two in the rest."}, "caution": "The crystal's structure or ground state is in some doubt; see the notes after the results.", "values": {"log_moment_slope_with_log_volume": null, "hydrostatic_bulk_modulus_GPa": 27.0}, "structure": {"cell": {"a": 4.502, "b": 5.2, "c": 20.196}, "sites": [["Ba", "2a", 0, 0, 0], ["Ba", "4j", 0.5, 0, 0.1842], ["Ga", "4j", 0.5, 0, 0.37], ["Al", "4i", 0, 0, 0.4331]], "relaxed_in": "r²SCAN", "starting_structure": "a calculated one from the Alexandria database"}, "ground_state": {"method": "r²SCAN", "program": "dft", "energy_above_hull_meV_per_atom": 51, "magnetic_order": "ferromagnetic", "kind_of_order_is_decided_in_this_method": false}, "notes_on_the_results": {"notes": ["With 2% less and more volume (steps of 0.02 in ln V), and the shape and atoms relaxed, in the same magnetic order, the pressure changes by +0.57 and −0.51 GPa, which is a bulk modulus of 27.0 GPa. Each 1% of volume changes a by 0.27%, b by 0.20% and c by 0.53%.", "The moments are too weak for a slope, at 0.039 μB per atom. From the squeezed cell to the stretched one, the integral of the spin density's size is 0.000, 0.039 and 0.055 μB per atom.", "The remaining notes are on the crystal's structure and ground state.", "The magnetic order is undecided, since no order with opposed spins was tried. DFT often gives a metal weak moments that the real one lacks, so this one's may not be real."]}, "run_times": {"this_property": ["r²SCAN relaxation in a fixed cell, 8 runs (7 atoms, 392 k-points, spin-polarised): from 32 s (3 steps) to 50 s (4 steps) on 16 vCPUs, summing to 5.1 min."]}}